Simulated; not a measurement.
{"formula": "Cd3(BO3)(PO4)", "space_group": "Pna2_1", "property": "Bader charges", "method": {"name": "r²SCAN, with Bader's analysis of the density", "program": "our DFT code", "known_error": "In our tests on over 100 crystals, our DFT code's and VASP's mean charges of an element differed by 0.01 e in the median, and by about 0.3 e at most, in perchlorates, where our DFT code's match a calculation with all the electrons."}, "notes": ["Sites are numbered by element in the order of the structure's list, and are given only where an element's atoms differ by 0.05 e or more.", "A Bader charge is not an oxidation state: in a salt it's usually smaller, and in an alloy it also counts how the atoms share the space.", "Our own script averages the atoms' charges, and gives any maximum of the density on a bond between two like atoms of a non-metal or metalloid to those atoms.", "The remaining notes are on the crystal's structure and ground state.", "The gap in r²SCAN is typically 20 to 30% too narrow, by our tests."], "values": {"mean_charges_e": {"Cd": 1.39, "B": 2.41, "P": 3.86, "O": -1.49}, "charges_of_unlike_sites_e": {"Cd1": 1.42, "Cd2": 1.41, "Cd3": 1.35}, "mean_basin_volumes_Å3": {"Cd": 14.6, "B": 1.7, "P": 2.8, "O": 14.5}}, "structure": {"cell": {"a": 13.264, "b": 8.858, "c": 5.094}, "sites": [["Cd", "4a", 0.0979, 0.0896, 0], ["Cd", "4a", 0.138, 0.5961, 0.483], ["Cd", "4a", 0.2464, 0.2607, 0.4868], ["B", "4a", 0.2281, 0.9299, 0.4843], ["P", "4a", 0.004, 0.7301, 0.0086], ["O", "4a", 0.0041, 0.1121, 0.3824], ["O", "4a", 0.0102, 0.7455, 0.3118], ["O", "4a", 0.0901, 0.3609, 0.4279], ["O", "4a", 0.099, 0.6456, 0.9172], ["O", "4a", 0.2188, 0.0388, 0.677], ["O", "4a", 0.2201, 0.9672, 0.2215], ["O", "4a", 0.2489, 0.7818, 0.5486]], "relaxed_in": "r²SCAN", "starting_structure": "a calculated one from the Materials Project"}, "ground_state": {"method": "r²SCAN", "program": "our DFT code", "energy_above_hull_meV_per_atom": 0, "magnetic_order": "none"}, "run_times": {"this_property": ["Our DFT code, r²SCAN single point with Bader charges (48 atoms, 60 k-points): 47 s on 16 vCPUs (AMD EPYC)."]}}